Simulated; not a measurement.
{"formula": "Ca2HfTiO6", "space_group": "P2_1/c", "property": "effective masses", "method": {"name": "r²SCAN without spin–orbit coupling or phonons, as the bare bands' conductivity masses, averaged over each edge's carriers at 300 K", "program": "The DFT code and BoltzTraP2 26.3.1", "known_error": "In our tests against HSE06 with spin–orbit coupling, r²SCAN's mean masses were 8% off for the electrons of 12 semiconductors and 13% off for the holes of nine, which were mostly too light."}, "notes": ["A carrier's mass is the harmonic mean over directions.", "The distance to the next band is the least at one k-point, among the states within 0.1 eV of the edge.", "The remaining notes are on the crystal's structure and ground state.", "In a wide-gap oxide of Ti, V, Nb, Ta, Mo or W, the gap in r²SCAN is typically 0 to 15% below the measured edge of absorption, by our tests."], "values": {"electron_mass_mₑ": 1.3, "electron_masses_by_direction_mₑ": {"at 2° from a": 1.4, "across that direction": 1.3}, "electron_density_of_states_mass_mₑ": 1.5, "effective_density_of_conduction_states_at_300_K_per_cm3": 4.5e+19, "conduction_bottom_at": "Γ", "distance_to_the_next_conduction_band_eV": 0.02, "hole_mass_mₑ": 2.0, "hole_masses_by_direction_mₑ": {"at 4° from the normal to the ab plane": 1.2, "along b": 2.9, "at 4° from a": 3.1}, "hole_density_of_states_mass_mₑ": 2.8, "effective_density_of_valence_states_at_300_K_per_cm3": 1.2e+20, "valence_top_at": "Γ", "distance_to_the_next_valence_band_eV": 0.0}, "structure": {"cell": {"a": 5.458, "b": 5.6, "c": 9.501, "beta": 124.85}, "sites": [["Ca", "4e", 0.2618, 0.0479, 0.7501], ["Hf", "2a", 0, 0, 0], ["Ti", "2d", 0.5, 0, 0.5], ["O", "4e", 0.1656, 0.0288, 0.2572], ["O", "4e", 0.2587, 0.6991, 0.0477], ["O", "4e", 0.3524, 0.2117, 0.0489]], "relaxed_in": "r²SCAN", "starting_structure": "a calculated one from the Alexandria database"}, "ground_state": {"method": "r²SCAN", "program": "dft", "energy_above_hull_meV_per_atom": 12, "magnetic_order": "none"}, "run_times": {"this_property": ["r²SCAN single point with band energies, 6 runs (20 atoms, 36 k-points): from 11 s (bands at 67 k-points) to 25 s (bands at 286 k-points) on 16 vCPUs (AMD EPYC), summing to 1.7 min.", "BoltzTraP2, band interpolation and Boltzmann transport (20 atoms, 14 bands, 695 irreducible k-points): 37 s on 4 vCPUs (AMD EPYC).", "Together these used 29 vCPU-minutes."]}}